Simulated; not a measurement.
{"formula": "AgHg2InTe4", "space_group": "I-42m", "property": "second-order optical susceptibility", "method": {"name": "r²SCAN perturbation theory to third order, for the electrons at low frequency with the ions held, on the structure from r²SCAN+rVV10", "program": "The DFT code, with our own scripts for the figures over directions", "known_error": "The error of these figures isn't known, since our tests against measurement counted no such run."}, "notes": ["The response has local fields but no excitons, and keeps r²SCAN's own gap, which is about 0.1 eV on its k-mesh, though a mesh can miss the band edges.", "A direction in square brackets is a lattice vector's.", "The remaining notes are on the crystal's structure and ground state.", "r²SCAN+rVV10 puts Cu's and Ag's filled d levels too high, so such a compound's gap is typically 0.6 to 1.1 eV too narrow, and can close."], "caution": "Some of these results are doubtful; see the notes after them.", "structure": {"cell": {"a": 6.5, "c": 12.903}, "sites": [["Ag", "2a", 0, 0, 0], ["Hg", "4d", 0, 0.5, 0.25], ["In", "2b", 0, 0, 0.5], ["Te", "8i", 0.2475, 0.2475, 0.1223]], "relaxed_in": "r²SCAN+rVV10", "starting_structure": "a calculated one, made by putting other elements into a structure from the Materials Project or the Crystallography Open Database and relaxing it with the learned potential PET-OMat"}, "values": {"powder_d_pm_per_V": null, "largest_d_with_pump_and_harmonic_polarised_alike_pm_per_V": null}, "ground_state": {"method": "r²SCAN+rVV10", "program": "dft", "energy_above_hull_meV_per_atom": 1, "magnetic_order": "none"}, "notes_on_the_results": {"notes": ["This run failed a check, so its figures are only in these notes, as calculated, and aren't given as values. In r²SCAN+rVV10 the gap is only 0.05 eV, under our limit of 0.3 eV, below which a response of third order may be far off. In r²SCAN+rVV10 the least direct gap is only 0.05 eV, under our limit of 0.7 eV, below which a response of third order depends strongly on the gap, and may not be converged.", "d = χ⁽²⁾/2 in pm/V, with x, y and z along a, b and c: d₁₄ = +1031, and symmetry gives the rest.", "Kurtz and Perry's root mean square over orientations, as for a powder, is 871 pm/V. With the pump and its harmonic polarised alike, d reaches 1190 pm/V, along [221].", "The electrons' refractive index at low frequency is 3.699 for light polarised across c and 3.800 along it. Miller's ratio, the powder's d over the cube of the mean susceptibility of 12.9, is 0.402 pm/V. The run bounds its own numerical error at 2.43 pm/V in an entry of d.", "Spin–orbit coupling, which this response leaves out, closes the crystal's calculated gap, and if it closes the real one these values don't hold."]}, "run_times": {"this_property": ["r²SCAN DFPT Raman tensors and χ⁽²⁾ with their ground state (8 atoms, 4×4×4 k-mesh, 8×8×8 k-mesh for the density and further k-points of its own for the field's response): 24 min on 16 vCPUs (AMD EPYC)."]}}